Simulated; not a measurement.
{"formula": "CaB2O4", "space_group": "Cc", "property": "Bader charges", "method": {"name": "r²SCAN, with Bader's analysis of the density", "program": "our DFT code", "known_error": "In our tests on over 100 crystals, our DFT code's and VASP's mean charges of an element differed by 0.01 e in the median, and by about 0.3 e at most, in perchlorates, where our DFT code's match a calculation with all the electrons."}, "notes": ["Sites are numbered by element in the order of the structure's list, and are given only where an element's atoms differ by 0.05 e or more.", "A Bader charge is not an oxidation state: in a salt it's usually smaller, and in an alloy it also counts how the atoms share the space.", "Our own script averages the atoms' charges, and gives any maximum of the density on a bond between two like atoms of a non-metal or metalloid to those atoms.", "The remaining notes are on the crystal's structure and ground state.", "The gap in r²SCAN is typically 20 to 30% too narrow, by our tests."], "caution": "The crystal's structure or ground state is in some doubt; see the notes after the results.", "structure": {"cell": {"a": 5.143, "b": 11.833, "c": 4.766, "beta": 106.95}, "sites": [["Ca", "4a", 0, 0.1532, 0], ["B", "4a", 0.0752, 0.4795, 0.9077], ["B", "4a", 0.2886, 0.1348, 0.5936], ["O", "4a", 0.086, 0.209, 0.5276], ["O", "4a", 0.2381, 0.4904, 0.7063], ["O", "4a", 0.3321, 0.0576, 0.8182], ["O", "4a", 0.4611, 0.1344, 0.4152]], "relaxed_in": "r²SCAN", "starting_structure": "a calculated one from the Open Quantum Materials Database"}, "values": {"mean_charges_e": {"Ca": 1.66, "B": 2.41, "O": -1.62}, "charges_of_unlike_sites_e": {"O1": -1.59, "O2": -1.63, "O3": -1.63, "O4": -1.64}, "mean_basin_volumes_Å3": {"Ca": 12.4, "B": 1.3, "O": 13.6}}, "ground_state": {"method": "r²SCAN", "program": "our DFT code", "energy_above_hull_meV_per_atom": 94, "magnetic_order": "none"}, "notes_on_the_results": {"notes": ["The remaining notes are on the crystal's structure and ground state.", "The crystal lies 94 meV per atom above another structure of this formula, a measured one (COD 9009534) in space group Pccn."]}, "run_times": {"this_property": ["Our DFT code, r²SCAN single point with Bader charges (14 atoms, 320 k-points): 7 s on 16 vCPUs (AMD EPYC)."]}}